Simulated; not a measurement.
{"film": "amorphous CaMgSi₂O₆", "gas": "O₂", "method": "Plane-wave PAW DFT in VASP 6.6.1, at Γ, in fixed periodic cells with one neutral molecule or atom of the gas. The learned potential PET-MAD-S 1.6, with D3, proposed the sites and paths, and chose the optimiser's steps. It knows no spin, so it was shown N₂ in place of O₂. The search can therefore miss places where O₂ takes an electron from the film or reacts with it. Any structure here was then relaxed on r²SCAN+rVV10's own forces, with a cutoff of 400 eV and VASP's standard PAW datasets for most non-metals. Those settings also gave the vibrations, and leave multiple bonds such as N₂'s about 1% too long. Energies are single points at those structures, with more accurate datasets and a cutoff of 600 eV, in r²SCAN+rVV10, rev-vdW-DF2, PBE0-D3(BJ) and r²SCAN. The last lacks long-range dispersion, and any of them may prefer another site or path than the first's. O₂ is held in its triplet. Energies have no zero-point or thermal term, unless they say so.", "cells": "The film is modelled by 6 periodic cells, with no surface, which were chosen from 8 for a low energy, a wide gap and few dangling bonds. First the learned potential PET-MAD-S 1.6 quenched them from the melt at a median of about 70 K/ps, with springs to keep hot anions from pairing. r²SCAN, in an earlier build of our DFT code, then aged each by keeping whichever of over 100 local disturbances lowered it, and r²SCAN+rVV10 relaxed it to zero stress. This case tried 5 of them, with their atoms relaxed again in VASP.", "check_against_measurements": "This case has no verdict of its own. r²SCAN+rVV10's medians, with zero-point energy, were compared with measurements by marks that were set beforehand. For He, Ne, H₂, O₂, Ar and N₂ in plain, melt-quenched amorphous SiO₂ they're 0.07 eV from silica glass's heats of solution on average, and five bind too strongly. That passes the mark of 0.1 eV, but is 64% of their mean size, so it shows little more than that they're small. SiO₂ of ordinary density that was built by bond switching does the same.", "known_errors": "These are in r²SCAN+rVV10, with percentages of the values' mean size. A case's cells scatter by 0.12 eV (33%) on average, as a standard deviation, so a median of five is itself rough. In cells of 22 films, nearly all of light elements, eight k-points, relaxing at the final settings, or single points in a second code (our DFT code) each moved the value by at most 0.006 eV (under 2%) on average, as did eight copies of the cell with one molecule, in the learned potential. A harder search from another seed found a site more than 0.05 eV lower in 1 of 30 cells, by 0.38 eV (57% of that one).", "film_alone": {"atoms_in_a_cell": {"Ca": 11, "Mg": 11, "O": 66, "Si": 22}, "density_g_per_cm3": 2.78, "median_gap_at_Γ_eV": {"r²SCAN+rVV10": 4.52, "rev-vdW-DF2": 3.96, "PBE0-D3(BJ)": 6.47, "r²SCAN": 4.63}}, "definitions": "A cell's energy of solution is that of moving one molecule or atom from the vacuum to the lowest site found in that cell, and is negative where it binds. The gas has to stay whole, with no new covalent bond, though it may bind to a metal's ion, and H₂O, NH₃, HF and H₂ to any cation. The potential relaxed it from dozens of starts in each cell, and r²SCAN+rVV10 from the lowest few of those. A real film also has rare sites that cells so small lack, which could hold the first of a gas more tightly. The gas's vibrations are harmonic, with the film held. One whose force constant is negative or under 0.05 eV/Å² is listed as soft, and is raised to that wherever it's used. The film's strain energy is that of its atoms as they stand, with the gas taken away, minus the relaxed film's. Two of the film's atoms count as bonded up to 0.33 Å beyond their covalent radii's sum, but not a metal to a metal, Si or Ge, nor two cations that only share an edge. A bond is listed as broken or made only if their distance also changes by more than 0.5 Å.", "cells_with_a_value": 5, "free_gas_in_r²SCAN+rVV10": {"bonds_Å": [1.224], "wavenumbers_per_cm": [1640]}, "median_energy_of_solution_eV": {"r²SCAN+rVV10": 0.23, "rev-vdW-DF2": 0.42, "PBE0-D3(BJ)": 0.49, "r²SCAN": 0.52}, "methods_with_dispersion_agree": {"on_the_sign": true, "spread_eV": 0.26, "as_a_percent_of_r²SCAN+rVV10's": 113}, "r²SCAN+rVV10's_median_with_the_gas's_zero-point_energy_eV": 0.28, "by_cell": {"cell 1": {"energy_above_the_free_gas_eV": {"r²SCAN+rVV10": 0.29, "rev-vdW-DF2": 0.57, "PBE0-D3(BJ)": 0.49, "r²SCAN": 0.56}, "r²SCAN+rVV10": {"zero-point_energy_above_the_free_gas's_eV": 0.05, "gas's_wavenumbers_per_cm": [70, 160, 170, 180, 210, 1580], "gas's_bonds_Å": [1.23], "nearest_contacts_Å": "O···O 2.62, O···Ca 2.64, O···O 2.70, O···O 2.71, O···O 2.73, O···Si 2.92", "gas's_Bader_charge": -0.07, "gas's_share_of_its_free_spin": 0.97, "from_its_centre_to_the_untouched_film's_nearest_atom_Å": 2.03, "film's_largest_move_Å": "O 0.75", "film's_strain_energy_eV": 0.26, "film's_bonds_changed": {"broken": {"Ca–O": 1, "Mg–O": 1}}, "gas's_atoms_from_its_centre_Å": "O -0.51 -0.32 0.15; O 0.51 0.32 -0.15", "film's_atoms_within_4_Å_of_that_centre": "Ca 1.52 -1.75 1.14; O -0.69 1.86 1.79; O 0.99 -2.36 -0.82; O -1.53 0.40 -2.24; O -1.91 2.37 -0.38; Si -2.16 1.85 1.19; O 1.31 1.56 -2.32; O 1.94 0.10 2.42; Mg 0.00 0.62 3.10; O -0.15 -1.38 2.94; O -3.10 0.55 1.17; Si -2.34 -1.04 -2.33; Si -2.29 1.82 -1.87; O -1.38 -2.34 -2.23; Si 0.03 -3.02 -1.83; O 2.75 -0.72 -2.10; O -3.29 -1.20 -0.99; Si 2.03 0.35 -3.05; O 2.77 2.30 0.97; O -2.32 -2.82 1.00; Si 2.63 1.57 2.47"}}, "cell 2": {"energy_above_the_free_gas_eV": {"r²SCAN+rVV10": 0.33, "rev-vdW-DF2": 0.46, "PBE0-D3(BJ)": 0.75, "r²SCAN": 0.64}, "r²SCAN+rVV10": {"zero-point_energy_above_the_free_gas's_eV": 0.04, "gas's_wavenumbers_per_cm": [100, 120, 130, 200, 280, 1460], "gas's_bonds_Å": [1.245], "nearest_contacts_Å": "O···Ca 2.46, O···O 2.50, O···Mg 2.52, O···O 2.64, O···O 2.73, O···O 2.81", "gas's_Bader_charge": -0.2, "gas's_share_of_its_free_spin": 0.91, "from_its_centre_to_the_untouched_film's_nearest_atom_Å": 1.71, "film's_largest_move_Å": "O 2.09", "film's_strain_energy_eV": 0.4, "part_of_that_which_stays_once_the_film_is_relaxed_without_the_gas_eV": 0.05, "film's_bonds_changed": {"broken": {"Ca–O": 2, "Mg–O": 3, "Si–O": 1}, "made": {"Ca–O": 3, "Mg–O": 4, "Si–O": 1}}, "gas's_atoms_from_its_centre_Å": "O 0.30 -0.54 -0.08; O -0.30 0.54 0.08", "film's_atoms_within_4_Å_of_that_centre": "Ca -0.46 -1.44 2.08; O 0.13 0.59 -2.52; O 2.30 -0.73 -1.56; O 1.69 1.64 1.73; Mg 0.67 2.80 0.62; Ca -2.03 -0.53 -2.14; O -2.33 -1.89 0.16; O -2.00 0.47 2.21; O 1.65 -0.86 2.46; Si 1.72 0.17 -2.76; O 0.65 2.94 -1.36; Si -0.19 2.22 -2.54; O -0.24 -3.33 0.70; O -1.77 2.14 -2.05; O -1.20 3.09 1.40; Ca 3.44 -1.02 0.65; Si 2.01 0.66 2.98; O -0.70 -2.13 -2.96; O 2.44 -2.88 0.12; Si -2.10 2.12 2.38; Si -1.79 -3.41 0.18"}}, "cell 3": {"energy_above_the_free_gas_eV": {"r²SCAN+rVV10": 0.23, "rev-vdW-DF2": 0.42, "PBE0-D3(BJ)": 0.5, "r²SCAN": 0.52}, "r²SCAN+rVV10": {"zero-point_energy_above_the_free_gas's_eV": 0.05, "gas's_wavenumbers_per_cm": [90, 140, 150, 220, 260, 1590], "gas's_bonds_Å": [1.224], "nearest_contacts_Å": "O···O 2.48, O···Ca 2.54, O···O 2.62, O···O 2.76, O···Ca 2.77, O···O 2.80", "gas's_Bader_charge": -0.08, "gas's_share_of_its_free_spin": 0.96, "from_its_centre_to_the_untouched_film's_nearest_atom_Å": 2.24, "film's_largest_move_Å": "O 0.29", "film's_strain_energy_eV": 0.2, "film's_bonds_changed": "none", "gas's_atoms_from_its_centre_Å": "O 0.13 -0.60 -0.04; O -0.13 0.60 0.04", "film's_atoms_within_4_Å_of_that_centre": "O -1.63 -0.39 -1.78; O 0.52 0.23 2.55; O 2.64 0.47 -0.51; Ca 2.25 -1.09 1.26; O 0.73 0.41 -2.89; Ca 1.54 2.15 -1.59; O -1.73 -1.38 2.20; Si -0.68 -0.31 -3.12; Si -0.28 -1.08 3.03; Ca -2.10 2.51 -0.35; O 0.05 3.37 -0.29; O -3.10 0.65 1.25; O -3.03 -1.76 0.01; O 0.66 -2.34 2.56; Si -3.11 -0.97 1.45; Si -2.98 -1.26 -1.57; O -0.26 -3.63 -0.48; Ca -0.03 2.28 3.09; O 2.37 -3.02 -0.21; O -1.94 2.87 1.89"}}, "cell 4": {"energy_above_the_free_gas_eV": {"r²SCAN+rVV10": -0.08, "rev-vdW-DF2": 0.05, "PBE0-D3(BJ)": 0.15, "r²SCAN": 0.2}, "r²SCAN+rVV10": {"zero-point_energy_above_the_free_gas's_eV": 0.04, "gas's_wavenumbers_per_cm": [90, 110, 130, 210, 240, 1570], "gas's_bonds_Å": [1.228], "nearest_contacts_Å": "O···O 2.63, O···O 2.64, O···Ca 2.66, O···O 2.73, O···O 2.81, O···O 2.83", "gas's_Bader_charge": -0.09, "gas's_share_of_its_free_spin": 0.96, "from_its_centre_to_the_untouched_film's_nearest_atom_Å": 2.45, "film's_largest_move_Å": "O 0.28", "film's_strain_energy_eV": 0.13, "film's_bonds_changed": "none", "gas's_atoms_from_its_centre_Å": "O -0.11 0.46 0.40; O 0.11 -0.46 -0.40", "film's_atoms_within_4_Å_of_that_centre": "O 2.28 1.37 -0.21; O -2.61 -0.62 -0.55; O 2.22 -0.92 1.44; O -1.86 -0.59 2.08; Ca -1.29 -2.70 -0.71; O 1.06 1.79 -2.32; Si 3.04 0.33 0.80; Si -3.05 -0.46 0.99; O -2.09 2.49 -0.30; Ca 1.76 -0.69 -2.74; Si 1.76 2.66 -1.09; O 0.57 -2.61 -2.15; Ca -2.84 1.15 -1.93; Mg 2.12 -2.84 1.15; O 0.77 3.71 -0.41; O -1.23 1.33 -3.50"}}, "cell 5": {"energy_above_the_free_gas_eV": {"r²SCAN+rVV10": -0.34, "rev-vdW-DF2": -0.22, "PBE0-D3(BJ)": -0.16, "r²SCAN": -0.08}, "r²SCAN+rVV10": {"zero-point_energy_above_the_free_gas's_eV": 0.03, "gas's_wavenumbers_per_cm": [60, 70, 90, 120, 140, 1630], "gas's_bonds_Å": [1.222], "nearest_contacts_Å": "O···Mg 2.72, O···Ca 2.80, O···O 2.81, O···O 2.84, O···O 2.98, O···O 2.99", "gas's_Bader_charge": -0.06, "gas's_share_of_its_free_spin": 0.98, "from_its_centre_to_the_untouched_film's_nearest_atom_Å": 2.75, "film's_largest_move_Å": "O 0.09", "film's_strain_energy_eV": 0.01, "film's_bonds_changed": "none", "gas's_atoms_from_its_centre_Å": "O -0.59 -0.14 0.07; O 0.59 0.14 -0.07", "film's_atoms_within_4_Å_of_that_centre": "O 0.41 -2.29 1.58; O 0.41 2.09 2.17; O -1.94 1.29 -1.97; O 0.47 2.24 -2.20; Mg 2.96 -0.15 1.25; O -0.49 -3.19 -0.73; O -1.70 0.66 2.78; Ca -3.04 -0.32 1.42; Si -0.72 1.52 -3.03; O 1.98 -0.69 2.90; O 2.89 1.38 -1.65; O 3.47 -0.88 -0.40; O -0.24 0.10 -3.63; O -3.15 1.79 0.43; O -2.85 -2.36 0.14; O 2.91 1.72 1.52; Si -0.01 -3.65 0.78; Si -2.07 -3.02 -1.13; Si 1.54 -2.22 2.75; Si -0.92 2.02 3.16; Si -3.07 2.05 -1.13"}}}, "run_times": ["r²SCAN+rVV10 relaxation and vibrations of the free gas, in VASP (2 atoms): 442 s on 16 vCPUs (AMD EPYC).", "single points in r²SCAN+rVV10, then rev-vdW-DF2, then r²SCAN, then PBE0-D3(BJ), in VASP, 16 runs (2 to 112 atoms): 340 to 4,422 s each on 16 vCPUs (AMD EPYC, Intel Xeon).", "r²SCAN+rVV10 relaxation of the film alone, in VASP, 12 runs (110 atoms): 193 to 1,703 s each on 16 vCPUs (AMD EPYC, Intel Xeon).", "the search for sites and paths with the learned potential PET-MAD-S 1.6, 5 runs (112 atoms): 5,237 to 10,479 s each on 16 vCPUs (AMD EPYC, Intel Xeon).", "r²SCAN+rVV10 relaxation of the gas at a site, in VASP, 14 runs (112 atoms): 404 to 1,270 s each on 16 vCPUs (AMD EPYC, Intel Xeon).", "r²SCAN+rVV10 search for the saddle at a top, in VASP, 37 runs (112 atoms): 950 to 9,130 s each on 16 vCPUs (AMD EPYC, Intel Xeon).", "r²SCAN+rVV10 relaxations from both sides of the highest top, in VASP, 5 runs (112 atoms): 2,507 to 5,901 s each on 16 vCPUs (AMD EPYC, Intel Xeon).", "single points in r²SCAN+rVV10, in VASP, 10 runs (110 atoms): 257 to 673 s each on 16 vCPUs (AMD EPYC, Intel Xeon).", "r²SCAN+rVV10 vibrations of the gas in the held film, in VASP, 10 runs (112 atoms): 1,236 to 2,092 s each on 16 vCPUs (AMD EPYC, Intel Xeon)."]}